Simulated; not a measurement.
{"formula": "CsVOCl4", "space_group": "C2", "property": "orbital make-up of the electronic states", "method": {"name": "r²SCAN+rVV10, with Löwdin's projections of the states", "program": "our DFT code", "known_error": "In our tests on 61 crystals, our DFT code and VASP agreed within 0.05 eV on a centre and 1 point on a share nine times in ten, but another choice of orbitals often changes a share by 10 to 60% of itself, and typically moves a centre by 0.1 eV, or by 0.3 for an early metal's d and 0.7 for a metal's p."}, "notes": ["Our DFT code projects the states on free atoms' orbitals, made orthogonal by Löwdin's method, and our own script averages over energy, so counts and shares are approximate.", "A shell's centre is the mean energy of the middle 80% of its filled states, over all its element's atoms, and its marks are the means around their 10% and 90% points. Its count includes its share of the bonds, so a formally empty shell has one too.", "What a shell has below the lowest energy that is counted, as in the 2s bands of N, O and F, is left out, so its count can be short.", "Energies are from the valence-band top, and states are counted down to −12 eV, or −17 for Cs 5p. A shell may have gaps between its marks, so its centre is a mean and needn't be a level. Weight in a distant band can pull a mark far out, and the centre too.", "The shares of the highest filled and the lowest empty state are means over any states that are degenerate with them. Those within 0.3 eV can differ, since a flatter band nearby can outweigh that state.", "The rest of the states lies in shells that aren't named, such as most elements' outer s, or in no orbital, as between the atoms. Most metals' empty p shells aren't projected on, so their neighbours' counts and shares take in part of that weight.", "The empty d shell of Cs isn't projected on, so the other atoms' shares take in part of that weight.", "These states are calculated without spin–orbit coupling, which would split Cs 5p.", "The remaining notes are on the crystal's structure and ground state.", "The gap of a halide in r²SCAN+rVV10 is typically 25 to 35% too narrow, by our tests."], "structure": {"cell": {"a": 10.985, "b": 5.092, "c": 6.947, "beta": 109.75}, "sites": [["Cs", "2a", 0, 0, 0], ["V", "2b", 0, 0.406, 0.5], ["O", "2b", 0, 0.0984, 0.5], ["Cl", "4c", 0.1478, 0.5106, 0.3545], ["Cl", "4c", 0.154, 0.5054, 0.8073]], "relaxed_in": "r²SCAN+rVV10", "starting_structure": "a calculated one from the Alexandria database"}, "values": {"filled_shells": {"Cs 5p": {"electrons_per_atom": 6.0, "centre_eV": -6.03, "lower_mark_eV": -6.1, "upper_mark_eV": -5.4}, "V 3d": {"electrons_per_atom": 3.1, "centre_eV": -3.38, "lower_mark_eV": -3.9, "upper_mark_eV": -2.5}, "O 2p": {"electrons_per_atom": 4.4, "centre_eV": -3.45, "lower_mark_eV": -3.9, "upper_mark_eV": -1.6}, "Cl 3p": {"electrons_per_atom": 5.4, "centre_eV": -1.69, "lower_mark_eV": -3.3, "upper_mark_eV": -0.4}}, "shares_within_0.3_eV_of_the_valence_band_top_percent": {"Cl 3p": 99, "the rest": 1}, "shares_within_0.3_eV_of_the_conduction_band_bottom_percent": {"V 3d": 77, "Cl 3p": 21, "the rest": 2}, "shares_of_the_highest_filled_state_percent": {"Cl 3p": 98, "V 3d": 1, "the rest": 1}, "shares_of_the_lowest_empty_state_percent": {"V 3d": 78, "Cl 3p": 17, "the rest": 4}}, "ground_state": {"method": "r²SCAN+rVV10", "program": "our DFT code", "energy_above_hull_meV_per_atom": 0, "magnetic_order": "none"}, "notes_on_the_results": {"notes": ["The highest energy at which Cs 5p holds most of the states is −5.90 eV, and the next band begins 1.80 eV above that."]}, "run_times": {"this_property": ["Our DFT code, r²SCAN+rVV10 single point with density of states (7 atoms, 144 k-points, 1,296-point k-mesh for the density of states): 47 s on 16 vCPUs (Intel Xeon)."]}}